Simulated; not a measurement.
{"formula": "Tl3Bi2SbSe6", "space_group": "C2/m", "property": "band gap", "method": {"name": "HSE06, without phonons or spin–orbit coupling, but for the values that name the coupling", "program": "dft", "known_error": "In our tests on 27 semiconductors to which it gave under 1 eV, HSE06 missed the measured gap by 0.2 eV on average."}, "notes": ["The change that spin–orbit coupling makes to the gap is from HSE06 made self-consistent with it.", "In our tests on 16 gaps under 4 eV, HSE06 with the coupling was 0.2 eV narrower than measured on average, and it can be 1 eV narrower in an ionic crystal.", "The remaining notes are on the crystal's structure and ground state.", "The ground state's two gaps alone don't show whether spin–orbit coupling has inverted the bands."], "caution": "Some of these results are doubtful; see the notes after them.", "values": {"band_gap_eV": 0.3, "gap_type": "direct", "valence_top_at": "Γ", "conduction_bottom_at": "Γ", "least_direct_gap_eV": 0.3, "band_gap_with_spin_orbit_eV": 0.18, "least_direct_gap_with_spin_orbit_eV": 0.18}, "structure": {"cell": {"a": 7.31, "b": 12.656, "c": 7.915, "beta": 107.92}, "sites": [["Tl", "2a", 0, 0, 0], ["Tl", "4g", 0, 0.3308, 0], ["Bi", "4h", 0, 0.1664, 0.5], ["Sb", "2d", 0, 0.5, 0.5], ["Se", "4i", 0.2456, 0, 0.7187], ["Se", "8j", 0.2358, 0.3362, 0.7164]], "relaxed_in": "r²SCAN+rVV10", "starting_structure": "a calculated one from the Alexandria database"}, "ground_state": {"method": "r²SCAN+rVV10", "program": "dft", "energy_above_hull_meV_per_atom": 2, "band_gap_eV": 0.15, "band_gap_with_spin_orbit_eV": 0.18, "magnetic_order": "none"}, "notes_on_the_results": {"notes": ["In so narrow a gap the coupling may have inverted the bands, which this calculation doesn't check."]}, "run_times": {"this_property": ["HSE06 single point with band energies, 9 runs (12 atoms): from 21 s (45 k-points, bands at 3 k-points) to 1.9 min (45 k-points, bands at 5 k-points) on 16 vCPUs, summing to 6.3 min.", "HSE06+SOC single point with band energies, 3 runs (12 atoms, 3×3×3 k-mesh): from 5.1 min (bands at 2 k-points) to 11 min (bands at 5 k-points) on 16 vCPUs (Intel Xeon), summing to 24 min.", "Together these used 8.1 vCPU-hours."]}}